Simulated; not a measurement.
{"material": "AuZn on 6H-SiC(0001)", "family": "contacts to silicon carbide", "design": {"semiconductor": "6H-SiC", "face": "(0001)", "contact": "AuZn"}, "name": "AuZn on 6H-SiC(0001)", "semiconductor": "6H-SiC", "semiconductor_face": "(0001)", "contact": "AuZn", "contact_structure": "relaxed from COD 1510322", "contact_space_group": "Pm-3m", "spin": "none, so any magnetic order is left out", "terminating_element": null, "segregated_element": null, "method": "Periodic cells of alternating semiconductor and contact, each with two interfaces and its own orientation of the contact, which takes the strain. The learned potential PET-MAD chose each cell's endings and arrangement. Our DFT code then relaxed all but the semiconductor's middle in r²SCAN (PAW, 480 eV). A barrier joins r²SCAN's Fermi level to the bulk's HSE06 band edges through the electrostatic potential in that middle, with spin–orbit coupling in the valence edge. It is the named face's, and the interface energy is the mean of that face's and the opposite one's. The interface energy is against the bulk semiconductor and the strained contact, whose strain energy is the learned potential's, at the chemical potentials given, which are in the middle of any range that is left free, and against the pure element for any added atoms. That with no reservoir has each cell at the potentials that favour it least, of those that the two crystals allow. A relaxation has settled once its forces are under 0.12 eV/Å and the next step promises under 0.03 eV, or once they are under 0.35 eV/Å and two steps have gained under 0.03 eV.", "check_against_measurements": {"summary": "This method failed its comparison with measurements on such contacts. Against 8 published barriers of cleanly laid or reacted contacts on bare 6H-SiC, it was 0.39 eV off (root mean square), and 0.18 eV too high on average. Seven more, on oxygen-covered 3C-SiC, were 0.71 eV too low. Over all 15, the difference between two contacts was 0.51 eV off, which is worse than the 0.41 eV of predicting none, and had the right sign in only 12 of 23 pairs that differ by 0.2 eV or more. Most compounds, and interface energies, are unchecked. The calculated gaps are 0.11 to 0.14 eV under the measured ones in Hara's thesis (Kyoto University). So these values are this method's, and aren't known to be a real contact's.", "properties": {}}, "notes": ["on this polar face the barrier is rough, as the potential's slope in the semiconductor's middle is followed in a straight line to the face", "every interface is clean and at 0 K; the search lets the outer 3 to 4 Å of each crystal mix, which for a reactive metal can take up most or all of the contact, as that may be only 11 Å thick", "the search is short and can miss the lowest arrangement, and the barriers have no image lowering or band bending", "the k-mesh is shifted to leave out the zone's centre, so states at a band's very edge aren't sampled; a negative barrier means that the Fermi level lies in the band, and its size is rough", "VASP supplied the band edges' small steps from the k-mesh to the true extrema, and the spin–orbit shift", "the search could add or remove outer atoms, so the element that meets the contact needn't be the one that usually ends this face"], "caution": "Some of these results are doubtful; see the notes after them.", "electron_barrier_eV": 1.21, "hole_barrier_eV": 1.7, "hse06_band_gap_eV": 2.91, "interface_energy_J_per_m2": 1.66, "interface_energy_with_no_reservoir_J_per_m2": 1.8, "values_are": "means over the cells", "cells_without_a_result": 0, "barrier_standard_error_eV": 0.16, "barrier_standard_error_is": "from the 0.27 eV by which such a contact's cells usually scatter", "chemical_potentials_against_the_elements_eV": {"Si": -0.36, "C": -0.36, "Au": -0.22, "Zn": -0.22}, "cells": [{"contact_face": "(110)", "contact_strains_percent": [6.9, -4.2], "area_angstrom2": 57.4, "formula": "C63Au27Si63Zn27", "electron_barrier_eV": 1.29, "hole_barrier_eV": 1.62, "interface_energy_J_per_m2": 1.68, "rough_electron_barrier_at_the_opposite_face_eV": 2.7, "k_mesh": [6, 4, 1], "largest_force_eV_per_angstrom": 0.148, "relaxation_settled": true, "thickest_mixed_layer_angstrom": 0.0, "contact_atoms": 54, "contact_atoms_over_3.6_angstrom_from_the_semiconductors": 39, "structure_from_the_learned_potential": {"lattice_angstrom": [[0.0, 5.329, 0.0], [-10.768, -2.664, 0.0], [-2.896, -2.902, 38.35]], "species": ["Au", "Zn", "Au", "Zn", "Zn", "Au", "Au", "Au", "Au", "Au", "Zn", "Zn", "Zn", "Zn", "C", "C", "C", "C", "C", "C", "C", "Si", "Si", "Si", "Si", "Si", "Si", "Si", "C", "C", "C", "C", "C", "C", "C", "Si", "Si", "Si", "Si", "Si", "Si", "Si", "C", "C", "C", "C", "C", "C", "C", "Si", "Si", "Si", "Si", "Si", "Si", "Si", "C", "C", "C", "C", "C", "C", "C", "Si", "Si", "Si", "Si", "Si", "Si", "Si", "C", "C", "C", "C", "C", "C", "C", "Si", "Si", "Si", "Si", "Si", "Si", "Si", "C", "C", "C", "C", "C", "C", "C", "Si", "Si", "Si", "Si", "Si", "Si", "Si", "C", "C", "C", "C", "C", "C", "C", "Si", "Si", "Si", "Si", "Si", "Si", "Si", "C", "C", "C", "C", "C", "C", "C", "Si", "Si", "Si", "Si", "Si", "Si", "Si", "C", "C", "C", "C", "C", "C", "C", "Si", "Si", "Si", "Si", "Si", "Si", "Si", "Zn", "Zn", "Zn", "Zn", "Au", "Au", "Au", "Au", "Au", "Au", "Zn", "Zn", "Au", "Au", "Zn", "Zn", "Au", "Zn", "Au", "Zn", "Au", "Zn", "Au", "Zn", "Au", "Zn", "Au", "Zn", "Au", "Zn", "Au", "Zn", "Au", "Zn", "Au", "Zn", "Au", "Zn", "Au", "Zn"], "cartesian_positions_angstrom": [[-5.356, 1.918, -14.816], [-2.632, 1.271, -14.667], [-10.542, -2.276, -14.629], [-4.844, -0.749, -14.518], [-7.883, 2.71, -14.538], [-2.012, 3.854, -14.434], [-9.078, 0.262, -14.164], [-6.203, 3.444, -12.54], [-1.425, 0.815, -12.467], [-4.578, 0.822, -12.455], [-0.177, 3.646, -12.406], [-9.229, -1.593, -12.354], [-7.415, 0.93, -12.334], [-3.294, 3.476, -12.282], [-0.007, 3.555, -10.398], [-9.23, -1.77, -10.379], [-7.68, 0.89, -10.361], [-6.161, 3.552, -10.351], [-3.088, 3.541, -10.325], [-1.54, 0.89, -10.327], [-4.607, 0.877, -10.311], [-9.23, 1.777, -9.835], [-10.766, -0.881, -9.804], [-1.544, 4.433, -9.795], [-7.697, -0.883, -9.801], [-6.154, 1.773, -9.777], [-4.618, -0.898, -9.771], [-3.076, 1.773, -9.768], [-9.234, 1.78, -7.894], [-10.767, -0.881, -7.877], [-1.539, 4.437, -7.868], [-7.694, -0.886, -7.874], [-6.156, 1.778, -7.858], [-4.622, -0.894, -7.852], [-3.078, 1.771, -7.851], [-10.769, -2.662, -7.264], [-9.231, 0.007, -7.263], [-7.699, 2.667, -7.259], [-1.539, 2.663, -7.25], [-3.078, -0.006, -7.246], [-6.158, -0.001, -7.247], [-4.617, 2.66, -7.24], [-9.232, 0.003, -5.348], [-6.156, -0.001, -5.338], [-7.696, 2.665, -5.345], [-3.077, -0.004, -5.338], [-4.617, 2.662, -5.334], [-0.0, 0.002, -5.348], [-1.538, 2.664, -5.34], [0.001, 1.777, -4.733], [-7.695, -0.888, -4.732], [-9.232, 1.777, -4.733], [-4.617, -0.889, -4.728], [-6.157, 1.776, -4.73], [-1.536, 4.44, -4.731], [-3.076, 1.774, -4.729], [0.0, 1.776, -2.831], [-7.692, -0.888, -2.831], [-9.23, 1.776, -2.831], [-4.615, -0.888, -2.831], [-6.153, 1.776, -2.831], [-1.538, 4.441, -2.831], [-3.077, 1.776, -2.831], [-1.538, 0.888, -2.204], [-9.23, -1.776, -2.204], [0.0, 3.553, -2.204], [-6.153, 3.553, -2.204], [-7.692, 0.888, -2.204], [-3.077, 3.553, -2.204], [-4.615, 0.888, -2.204], [-1.538, 0.888, -0.317], [-9.23, -1.776, -0.317], [0.0, 3.553, -0.317], [-6.153, 3.553, -0.317], [-7.692, 0.888, -0.317], [-3.077, 3.553, -0.317], [-4.615, 0.888, -0.317], [-9.23, 0.0, 0.314], [-6.153, 0.0, 0.314], [-7.692, 2.664, 0.314], [-3.077, 0.0, 0.314], [-4.615, 2.664, 0.314], [0.0, 0.0, 0.314], [-1.538, 2.664, 0.314], [-9.23, 0.0, 2.206], [-6.153, 0.0, 2.206], [-7.692, 2.664, 2.206], [-3.077, 0.0, 2.206], [-4.615, 2.664, 2.206], [0.0, 0.0, 2.206], [-1.538, 2.664, 2.206], [-1.538, 0.888, 2.831], [-9.23, -1.776, 2.831], [0.0, 3.553, 2.831], [-6.153, 3.553, 2.831], [-7.692, 0.888, 2.831], [-3.077, 3.553, 2.831], [-4.615, 0.888, 2.831], [-1.541, 0.89, 4.721], [-9.229, -1.775, 4.72], [-0.003, 3.555, 4.718], [-6.153, 3.551, 4.724], [-7.69, 0.887, 4.723], [-3.081, 3.552, 4.721], [-4.617, 0.886, 4.724], [-0.0, 1.778, 5.342], [-7.69, -0.889, 5.35], [-9.231, 1.776, 5.342], [-4.617, -0.891, 5.353], [-6.152, 1.775, 5.353], [-1.543, 4.442, 5.343], [-3.082, 1.777, 5.349], [-1.543, 4.446, 7.227], [-10.768, -0.886, 7.229], [-9.233, 1.775, 7.23], [-7.69, -0.893, 7.242], [-3.082, 1.781, 7.244], [-4.618, -0.892, 7.25], [-6.151, 1.774, 7.252], [-1.536, 2.672, 7.857], [-10.772, 2.666, 7.855], [-9.23, -0.0, 7.859], [-3.077, 0.003, 7.866], [-7.697, 2.656, 7.866], [-6.156, -0.004, 7.877], [-4.616, 2.666, 7.89], [-1.526, 2.68, 9.741], [-0.01, 0.003, 9.74], [-3.076, 0.016, 9.758], [-9.228, -0.006, 9.751], [-7.711, 2.639, 9.76], [-6.164, -0.008, 9.782], [-4.611, 2.674, 9.818], [-10.769, -0.888, 10.388], [-9.266, 1.762, 10.407], [-1.538, 4.45, 10.408], [-3.035, 1.785, 10.41], [-7.708, -0.918, 10.397], [-6.181, 1.767, 10.432], [-4.609, -0.848, 10.431], [-5.242, 2.591, 12.725], [-7.138, 1.081, 12.836], [-10.639, -0.938, 12.779], [-1.724, 4.53, 12.836], [-7.859, -1.324, 12.804], [-9.66, 1.69, 12.864], [-2.711, 1.913, 12.846], [-4.566, -0.323, 12.868], [-0.398, 0.287, 15.006], [-5.697, 1.51, 15.119], [-6.219, -1.102, 14.972], [-0.838, 2.983, 14.933], [-3.446, 3.489, 15.124], [-8.984, -0.34, 15.124], [-8.357, 2.346, 15.172], [-3.053, 0.797, 15.244], [-10.067, 1.19, 17.167], [-9.574, -1.531, 17.435], [-6.885, 3.097, 17.346], [-7.345, 0.461, 17.112], [-1.474, 1.785, 17.316], [-1.959, 4.457, 17.181], [-4.658, -0.305, 17.209], [-4.188, 2.358, 17.446], [-8.033, -0.677, 19.52], [-8.493, 1.968, 19.303], [-5.792, 1.234, 19.353], [-5.325, -1.422, 19.597], [-0.438, -0.102, 19.376], [0.053, 2.579, 19.559], [-2.649, 3.24, 19.571], [-3.112, 0.59, 19.341], [-6.928, 2.782, 21.509], [-6.462, 0.144, 21.752], [-3.789, -0.559, 21.747], [-4.244, 2.098, 21.53], [-9.281, 0.899, 21.706], [-9.67, -1.844, 21.476], [-1.509, 1.37, 21.582], [-1.132, 4.053, 21.794]]}, "structure_relaxed_in_r2scan": {"lattice_angstrom": [[0.0, 5.329, 0.0], [-10.768, -2.664, 0.0], [-2.963, -2.837, 38.294]], "species": ["Au", "Zn", "Au", "Zn", "Zn", "Au", "Au", "Au", "Au", "Au", "Zn", "Zn", "Zn", "Zn", "C", "C", "C", "C", "C", "C", "C", "Si", "Si", "Si", "Si", "Si", "Si", "Si", "C", "C", "C", "C", "C", "C", "C", "Si", "Si", "Si", "Si", "Si", "Si", "Si", "C", "C", "C", "C", "C", "C", "C", "Si", "Si", "Si", "Si", "Si", "Si", "Si", "C", "C", "C", "C", "C", "C", "C", "Si", "Si", "Si", "Si", "Si", "Si", "Si", "C", "C", "C", "C", "C", "C", "C", "Si", "Si", "Si", "Si", "Si", "Si", "Si", "C", "C", "C", "C", "C", "C", "C", "Si", "Si", "Si", "Si", "Si", "Si", "Si", "C", "C", "C", "C", "C", "C", "C", "Si", "Si", "Si", "Si", "Si", "Si", "Si", "C", "C", "C", "C", "C", "C", "C", "Si", "Si", "Si", "Si", "Si", "Si", "Si", "C", "C", "C", "C", "C", "C", "C", "Si", "Si", "Si", "Si", "Si", "Si", "Si", "Zn", "Zn", "Zn", "Zn", "Au", "Au", "Au", "Au", "Au", "Au", "Zn", "Zn", "Au", "Au", "Zn", "Zn", "Au", "Zn", "Au", "Zn", "Au", "Zn", "Au", "Zn", "Au", "Zn", "Au", "Zn", "Au", "Zn", "Au", "Zn", "Au", "Zn", "Au", "Zn", "Au", "Zn", "Au", "Zn"], "cartesian_positions_angstrom": [[-5.275, 1.976, -14.78], [-2.56, 1.332, -14.673], [-10.493, -2.233, -14.602], [-4.807, -0.698, -14.511], [-7.86, 2.643, -14.536], [-1.999, 3.916, -14.414], [-9.092, 0.286, -14.169], [-6.189, 3.402, -12.499], [-1.4, 0.779, -12.439], [-4.587, 0.825, -12.419], [-0.242, 3.556, -12.363], [-9.227, -1.502, -12.31], [-7.449, 0.935, -12.309], [-3.272, 3.515, -12.262], [-0.006, 3.557, -10.364], [-9.228, -1.767, -10.355], [-7.678, 0.888, -10.334], [-6.159, 3.55, -10.325], [-3.086, 3.546, -10.303], [-1.534, 0.893, -10.311], [-4.608, 0.88, -10.283], [-9.228, 1.781, -9.811], [-10.762, -0.88, -9.774], [-1.543, 4.436, -9.767], [-7.696, -0.882, -9.773], [-6.154, 1.769, -9.747], [-4.612, -0.895, -9.746], [-3.073, 1.778, -9.752], [-9.237, 1.786, -7.885], [-10.764, -0.88, -7.865], [-1.537, 4.437, -7.86], [-7.692, -0.892, -7.863], [-6.147, 1.778, -7.848], [-4.621, -0.892, -7.845], [-3.074, 1.768, -7.847], [-10.77, -2.659, -7.248], [-9.228, 0.011, -7.252], [-7.694, 2.66, -7.247], [-1.536, 2.662, -7.237], [-3.074, -0.007, -7.233], [-6.159, -0.002, -7.237], [-4.611, 2.662, -7.229], [-9.228, 0.004, -5.346], [-6.154, -0.001, -5.336], [-7.695, 2.664, -5.342], [-3.076, -0.003, -5.334], [-4.615, 2.663, -5.331], [0.002, 0.002, -5.342], [-1.538, 2.664, -5.335], [0.003, 1.778, -4.727], [-7.693, -0.889, -4.726], [-9.231, 1.777, -4.726], [-4.615, -0.889, -4.722], [-6.156, 1.776, -4.724], [-1.535, 4.441, -4.725], [-3.076, 1.774, -4.722], [0.0, 1.776, -2.831], [-7.692, -0.888, -2.831], [-9.23, 1.776, -2.831], [-4.615, -0.888, -2.831], [-6.153, 1.776, -2.831], [-1.538, 4.441, -2.831], [-3.077, 1.776, -2.831], [-1.538, 0.888, -2.204], [-9.23, -1.776, -2.204], [0.0, 3.553, -2.204], [-6.153, 3.553, -2.204], [-7.692, 0.888, -2.204], [-3.077, 3.553, -2.204], [-4.615, 0.888, -2.204], [-1.538, 0.888, -0.317], [-9.23, -1.776, -0.317], [0.0, 3.553, -0.317], [-6.153, 3.553, -0.317], [-7.692, 0.888, -0.317], [-3.077, 3.553, -0.317], [-4.615, 0.888, -0.317], [-9.23, 0.0, 0.314], [-6.153, 0.0, 0.314], [-7.692, 2.664, 0.314], [-3.077, 0.0, 0.314], [-4.615, 2.664, 0.314], [0.0, 0.0, 0.314], [-1.538, 2.664, 0.314], [-9.23, 0.0, 2.206], [-6.153, 0.0, 2.206], [-7.692, 2.664, 2.206], [-3.077, 0.0, 2.206], [-4.615, 2.664, 2.206], [0.0, 0.0, 2.206], [-1.538, 2.664, 2.206], [-1.538, 0.888, 2.831], [-9.23, -1.776, 2.831], [0.0, 3.553, 2.831], [-6.153, 3.553, 2.831], [-7.692, 0.888, 2.831], [-3.077, 3.553, 2.831], [-4.615, 0.888, 2.831], [-1.538, 0.886, 4.726], [-9.228, -1.78, 4.723], [-0.0, 3.551, 4.724], [-6.153, 3.55, 4.728], [-7.691, 0.883, 4.728], [-3.079, 3.548, 4.725], [-4.613, 0.882, 4.73], [0.002, 1.774, 5.343], [-7.691, -0.893, 5.348], [-9.23, 1.773, 5.344], [-4.614, -0.895, 5.35], [-6.151, 1.772, 5.351], [-1.541, 4.437, 5.343], [-3.076, 1.774, 5.349], [-1.542, 4.438, 7.232], [-10.766, -0.893, 7.233], [-9.234, 1.77, 7.232], [-7.69, -0.895, 7.239], [-3.073, 1.776, 7.247], [-4.614, -0.898, 7.246], [-6.148, 1.769, 7.257], [-1.53, 2.665, 7.864], [-10.772, 2.658, 7.861], [-9.227, -0.005, 7.858], [-3.077, -0.004, 7.864], [-7.7, 2.656, 7.86], [-6.152, -0.015, 7.868], [-4.607, 2.663, 7.883], [-1.52, 2.667, 9.758], [-0.008, -0.006, 9.756], [-3.076, 0.002, 9.76], [-9.224, -0.011, 9.752], [-7.714, 2.64, 9.761], [-6.161, -0.018, 9.775], [-4.608, 2.668, 9.824], [-10.758, -0.898, 10.396], [-9.262, 1.75, 10.402], [-1.54, 4.438, 10.419], [-3.034, 1.769, 10.408], [-7.705, -0.914, 10.39], [-6.182, 1.761, 10.392], [-4.61, -0.853, 10.428], [-5.204, 2.605, 12.705], [-7.139, 1.103, 12.785], [-10.587, -0.964, 12.783], [-1.719, 4.505, 12.83], [-7.833, -1.332, 12.77], [-9.684, 1.693, 12.829], [-2.66, 1.9, 12.816], [-4.522, -0.294, 12.838], [-0.435, 0.261, 14.968], [-5.71, 1.506, 15.055], [-6.177, -1.127, 14.958], [-0.783, 2.968, 14.899], [-3.38, 3.502, 15.057], [-8.953, -0.384, 15.112], [-8.364, 2.322, 15.157], [-3.073, 0.808, 15.268], [-10.013, 1.188, 17.162], [-9.589, -1.531, 17.453], [-6.901, 3.124, 17.324], [-7.338, 0.474, 17.089], [-1.477, 1.815, 17.296], [-1.938, 4.464, 17.19], [-4.667, -0.287, 17.194], [-4.184, 2.404, 17.409], [-8.064, -0.614, 19.504], [-8.5, 2.023, 19.3], [-5.795, 1.31, 19.318], [-5.355, -1.355, 19.583], [-0.431, -0.096, 19.353], [0.01, 2.609, 19.563], [-2.699, 3.294, 19.571], [-3.105, 0.642, 19.295], [-6.952, 2.868, 21.484], [-6.491, 0.238, 21.685], [-3.836, -0.455, 21.71], [-4.263, 2.175, 21.491], [-9.331, 0.99, 21.708], [-9.682, -1.762, 21.429], [-1.536, 1.421, 21.531], [-1.178, 4.126, 21.758]]}}, {"contact_face": "(111)", "contact_strains_percent": [3.6, 3.6], "area_angstrom2": 73.8, "formula": "C72Au29Si76Zn33", "electron_barrier_eV": 1.31, "hole_barrier_eV": 1.6, "interface_energy_J_per_m2": 1.7, "rough_electron_barrier_at_the_opposite_face_eV": 2.14, "k_mesh": [4, 4, 1], "largest_force_eV_per_angstrom": 0.09, "relaxation_settled": true, "thickest_mixed_layer_angstrom": 0.0, "contact_atoms": 62, "contact_atoms_over_3.6_angstrom_from_the_semiconductors": 40, "structure_from_the_learned_potential": {"lattice_angstrom": [[9.23, 0.0, 0.0], [-4.615, 7.993, 0.0], [-3.5, 2.904, 35.506]], "species": ["Au", "Au", "Au", "Au", "Zn", "Zn", "Zn", "Zn", "Au", "Au", "Au", "Au", "Zn", "Zn", "Zn", "Si", "Zn", "Zn", "Si", "Si", "Si", "C", "C", "C", "C", "C", "C", "C", "C", "C", "Si", "Si", "Si", "Si", "Si", "Si", "Si", "Si", "Si", "C", "C", "C", "C", "C", "C", "C", "C", "C", "Si", "Si", "Si", "Si", "Si", "Si", "Si", "Si", "Si", "C", "C", "C", "C", "C", "C", "C", "C", "C", "Si", "Si", "Si", "Si", "Si", "Si", "Si", "Si", "Si", "C", "C", "C", "C", "C", "C", "C", "C", "C", "Si", "Si", "Si", "Si", "Si", "Si", "Si", "Si", "Si", "C", "C", "C", "C", "C", "C", "C", "C", "C", "Si", "Si", "Si", "Si", "Si", "Si", "Si", "Si", "Si", "C", "C", "C", "C", "C", "C", "C", "C", "C", "Si", "Si", "Si", "Si", "Si", "Si", "Si", "Si", "Si", "C", "C", "C", "C", "C", "C", "C", "C", "C", "Si", "Si", "Si", "Si", "Si", "Si", "Si", "Si", "Si", "C", "C", "C", "C", "C", "C", "C", "C", "C", "Si", "Si", "Si", "Si", "Si", "Si", "Si", "Si", "Si", "Au", "Au", "Zn", "Zn", "Zn", "Zn", "Au", "Au", "Au", "Zn", "Zn", "Zn", "Zn", "Au", "Au", "Au", "Au", "Zn", "Zn", "Zn", "Zn", "Au", "Au", "Au", "Au", "Zn", "Zn", "Zn", "Zn", "Au", "Au", "Au", "Au", "Zn", "Zn", "Zn", "Zn", "Au", "Au", "Au", "Au", "Zn", "Zn", "Zn", "Zn"], "cartesian_positions_angstrom": [[3.657, 4.559, -12.863], [6.504, 0.699, -13.115], [1.695, 0.117, -13.509], [-0.596, 5.408, -13.034], [6.913, 3.395, -12.588], [3.967, 7.205, -12.556], [2.367, 2.287, -12.201], [-1.296, 7.621, -11.501], [1.652, 6.183, -11.507], [0.036, 3.127, -11.458], [4.886, 2.38, -11.374], [-3.24, 5.776, -11.463], [-1.621, 4.452, -9.898], [2.957, 1.544, -9.819], [4.602, 4.388, -9.835], [0.414, 7.445, -9.769], [3.21, 7.155, -9.783], [1.475, 4.372, -9.789], [-3.32, 7.538, -9.754], [-0.294, 1.468, -9.715], [6.366, 1.433, -9.673], [0.035, 7.107, -7.914], [-3.101, 7.132, -7.902], [-1.546, 4.46, -7.891], [4.597, 4.438, -7.853], [-0.031, 1.774, -7.861], [6.164, 1.775, -7.833], [3.069, 1.767, -7.841], [1.539, 4.425, -7.826], [3.086, 7.088, -7.773], [6.137, 5.329, -7.305], [0.0, 5.318, -7.286], [3.082, 0.006, -7.28], [4.595, 2.667, -7.273], [1.541, 2.657, -7.262], [3.071, 5.314, -7.24], [-1.548, 2.704, -7.243], [1.565, 7.982, -7.2], [4.591, 7.988, -7.194], [0.006, 0.006, -5.314], [7.689, 2.677, -5.344], [6.149, 5.343, -5.373], [-1.535, 7.98, -5.367], [1.528, 2.651, -5.348], [-0.006, 5.339, -5.359], [1.534, 7.995, -5.318], [4.618, 2.66, -5.352], [3.075, 5.318, -5.328], [3.077, 7.094, -4.718], [6.151, 1.783, -4.721], [4.617, 4.438, -4.733], [-3.072, 7.105, -4.723], [-0.005, 1.784, -4.715], [-1.545, 4.454, -4.733], [-0.003, 7.104, -4.721], [3.077, 1.772, -4.738], [1.533, 4.434, -4.733], [3.077, 7.105, -2.831], [6.153, 1.776, -2.831], [4.615, 4.441, -2.831], [-3.077, 7.105, -2.831], [0.0, 1.776, -2.831], [-1.538, 4.441, -2.831], [0.0, 7.105, -2.831], [3.077, 1.776, -2.831], [1.538, 4.441, -2.831], [1.538, 6.217, -2.204], [4.615, 0.888, -2.204], [3.077, 3.553, -2.204], [4.615, 6.217, -2.204], [7.692, 0.888, -2.204], [6.153, 3.553, -2.204], [-1.538, 6.217, -2.204], [1.538, 0.888, -2.204], [0.0, 3.553, -2.204], [1.538, 6.217, -0.317], [4.615, 0.888, -0.317], [3.077, 3.553, -0.317], [4.615, 6.217, -0.317], [7.692, 0.888, -0.317], [6.153, 3.553, -0.317], [-1.538, 6.217, -0.317], [1.538, 0.888, -0.317], [0.0, 3.553, -0.317], [0.0, 0.0, 0.314], [7.692, 2.664, 0.314], [6.153, 5.329, 0.314], [-1.538, 7.993, 0.314], [1.538, 2.664, 0.314], [0.0, 5.329, 0.314], [1.538, 7.993, 0.314], [4.615, 2.664, 0.314], [3.077, 5.329, 0.314], [0.0, 0.0, 2.206], [7.692, 2.664, 2.206], [6.153, 5.329, 2.206], [-1.538, 7.993, 2.206], [1.538, 2.664, 2.206], [0.0, 5.329, 2.206], [1.538, 7.993, 2.206], [4.615, 2.664, 2.206], [3.077, 5.329, 2.206], [1.538, 6.217, 2.831], [4.615, 0.888, 2.831], [3.077, 3.553, 2.831], [4.615, 6.217, 2.831], [7.692, 0.888, 2.831], [6.153, 3.553, 2.831], [-1.538, 6.217, 2.831], [1.538, 0.888, 2.831], [0.0, 3.553, 2.831], [1.538, 6.215, 4.722], [4.617, 0.894, 4.724], [3.077, 3.552, 4.72], [4.613, 6.215, 4.72], [7.695, 0.889, 4.723], [6.154, 3.551, 4.72], [-1.539, 6.216, 4.721], [1.538, 0.892, 4.722], [0.003, 3.552, 4.72], [3.075, 7.104, 5.349], [6.158, 1.778, 5.352], [4.614, 4.437, 5.346], [-3.078, 7.109, 5.343], [0.001, 1.78, 5.354], [-1.536, 4.436, 5.346], [-0.002, 7.109, 5.344], [3.076, 1.778, 5.35], [1.541, 4.438, 5.351], [-1.532, 4.442, 7.236], [-3.079, 7.112, 7.232], [4.616, 4.433, 7.236], [3.071, 7.101, 7.237], [-0.01, 7.113, 7.232], [1.543, 4.444, 7.244], [0.004, 1.786, 7.248], [6.156, 1.779, 7.244], [3.075, 1.776, 7.242], [-3.075, 5.33, 7.844], [0.004, 5.338, 7.863], [4.606, 7.998, 7.855], [1.533, 7.993, 7.86], [3.084, 5.326, 7.878], [4.614, 2.657, 7.876], [-1.546, 7.998, 7.879], [-1.536, 2.67, 7.882], [1.545, 2.671, 7.886], [-3.072, 5.325, 9.719], [9.202, 0.012, 9.735], [0.01, 5.344, 9.754], [1.528, 7.986, 9.736], [3.092, 5.317, 9.784], [4.622, 2.647, 9.771], [-1.573, 7.998, 9.792], [1.547, 2.677, 9.796], [-1.531, 2.681, 9.805], [-3.125, 7.092, 10.367], [-1.533, 4.478, 10.396], [3.062, 7.104, 10.398], [4.644, 4.428, 10.412], [-0.013, 7.118, 10.406], [1.54, 4.463, 10.443], [6.162, 1.753, 10.41], [0.008, 1.773, 10.433], [3.084, 1.783, 10.453], [-3.7, 6.826, 12.718], [-1.406, 5.098, 12.772], [2.818, 7.019, 12.777], [5.255, 4.08, 12.742], [-0.037, 7.401, 12.816], [0.495, 1.552, 12.774], [1.391, 4.509, 12.882], [6.171, 1.569, 12.817], [3.135, 1.862, 12.914], [-1.254, 2.962, 14.151], [3.356, 4.191, 14.55], [1.756, 0.063, 14.785], [1.548, 7.995, 14.918], [3.936, 6.732, 15.097], [1.194, 2.583, 15.173], [-0.78, 6.488, 15.192], [5.538, 2.926, 15.196], [8.269, 1.182, 16.204], [6.067, 5.36, 15.961], [3.775, 1.113, 15.994], [1.38, 5.195, 15.958], [3.35, 3.492, 17.165], [0.986, 7.592, 17.421], [-1.046, 3.901, 16.68], [-3.61, 7.584, 17.358], [5.989, 2.361, 17.649], [3.336, 6.192, 17.61], [0.976, 2.281, 17.895], [-1.396, 6.203, 18.057], [0.95, 4.87, 18.712], [3.173, 0.861, 18.705], [5.418, 4.803, 18.972], [7.967, 0.878, 18.86], [3.119, 3.432, 19.778], [0.523, 7.311, 19.996], [-1.406, 3.595, 19.379], [-3.735, 7.481, 19.99], [-1.7, 5.938, 20.812], [0.719, 2.458, 20.623], [3.141, 6.14, 20.242], [5.394, 2.003, 20.168], [0.908, 5.007, 21.461], [2.917, 0.911, 21.344], [5.329, 4.68, 21.733], [7.235, 0.443, 21.4]]}, "structure_relaxed_in_r2scan": {"lattice_angstrom": [[9.23, 0.0, 0.0], [-4.615, 7.993, 0.0], [-3.468, 3.007, 35.475]], "species": ["Au", "Au", "Au", "Au", "Zn", "Zn", "Zn", "Zn", "Au", "Au", "Au", "Au", "Zn", "Zn", "Zn", "Si", "Zn", "Zn", "Si", "Si", "Si", "C", "C", "C", "C", "C", "C", "C", "C", "C", "Si", "Si", "Si", "Si", "Si", "Si", "Si", "Si", "Si", "C", "C", "C", "C", "C", "C", "C", "C", "C", "Si", "Si", "Si", "Si", "Si", "Si", "Si", "Si", "Si", "C", "C", "C", "C", "C", "C", "C", "C", "C", "Si", "Si", "Si", "Si", "Si", "Si", "Si", "Si", "Si", "C", "C", "C", "C", "C", "C", "C", "C", "C", "Si", "Si", "Si", "Si", "Si", "Si", "Si", "Si", "Si", "C", "C", "C", "C", "C", "C", "C", "C", "C", "Si", "Si", "Si", "Si", "Si", "Si", "Si", "Si", "Si", "C", "C", "C", "C", "C", "C", "C", "C", "C", "Si", "Si", "Si", "Si", "Si", "Si", "Si", "Si", "Si", "C", "C", "C", "C", "C", "C", "C", "C", "C", "Si", "Si", "Si", "Si", "Si", "Si", "Si", "Si", "Si", "C", "C", "C", "C", "C", "C", "C", "C", "C", "Si", "Si", "Si", "Si", "Si", "Si", "Si", "Si", "Si", "Au", "Au", "Zn", "Zn", "Zn", "Zn", "Au", "Au", "Au", "Zn", "Zn", "Zn", "Zn", "Au", "Au", "Au", "Au", "Zn", "Zn", "Zn", "Zn", "Au", "Au", "Au", "Au", "Zn", "Zn", "Zn", "Zn", "Au", "Au", "Au", "Au", "Zn", "Zn", "Zn", "Zn", "Au", "Au", "Au", "Au", "Zn", "Zn", "Zn", "Zn"], "cartesian_positions_angstrom": [[3.69, 4.514, -12.833], [6.48, 0.71, -13.155], [1.618, 0.04, -13.5], [-0.596, 5.359, -13.036], [6.903, 3.384, -12.514], [3.911, 7.165, -12.575], [2.358, 2.233, -12.207], [-1.276, 7.65, -11.51], [1.67, 6.182, -11.524], [0.063, 3.146, -11.45], [4.861, 2.311, -11.369], [-3.227, 5.797, -11.457], [-1.625, 4.427, -9.882], [2.875, 1.599, -9.801], [4.638, 4.345, -9.836], [0.444, 7.41, -9.768], [3.2, 7.204, -9.772], [1.512, 4.389, -9.773], [-3.325, 7.534, -9.729], [-0.271, 1.505, -9.703], [6.372, 1.456, -9.656], [0.037, 7.122, -7.926], [-3.098, 7.14, -7.895], [-1.544, 4.46, -7.883], [4.605, 4.439, -7.856], [-0.033, 1.776, -7.855], [6.166, 1.777, -7.824], [3.064, 1.776, -7.837], [1.543, 4.428, -7.816], [3.091, 7.093, -7.77], [6.141, 5.335, -7.294], [0.004, 5.324, -7.29], [3.085, 0.014, -7.273], [4.598, 2.669, -7.269], [1.536, 2.663, -7.25], [3.077, 5.317, -7.244], [-1.546, 2.704, -7.225], [1.568, 7.986, -7.189], [4.595, 7.993, -7.182], [0.004, 0.008, -5.311], [7.691, 2.676, -5.336], [6.149, 5.34, -5.37], [-1.532, 7.982, -5.364], [1.53, 2.658, -5.344], [-0.002, 5.339, -5.367], [1.538, 7.994, -5.315], [4.614, 2.664, -5.355], [3.078, 5.322, -5.333], [3.08, 7.095, -4.712], [6.149, 1.786, -4.718], [4.616, 4.441, -4.729], [-3.071, 7.104, -4.722], [0.0, 1.786, -4.71], [-1.541, 4.456, -4.73], [-0.002, 7.1, -4.72], [3.076, 1.774, -4.732], [1.535, 4.44, -4.73], [3.077, 7.105, -2.831], [6.153, 1.776, -2.831], [4.615, 4.441, -2.831], [-3.077, 7.105, -2.831], [0.0, 1.776, -2.831], [-1.538, 4.441, -2.831], [0.0, 7.105, -2.831], [3.077, 1.776, -2.831], [1.538, 4.441, -2.831], [1.538, 6.217, -2.204], [4.615, 0.888, -2.204], [3.077, 3.553, -2.204], [4.615, 6.217, -2.204], [7.692, 0.888, -2.204], [6.153, 3.553, -2.204], [-1.538, 6.217, -2.204], [1.538, 0.888, -2.204], [0.0, 3.553, -2.204], [1.538, 6.217, -0.317], [4.615, 0.888, -0.317], [3.077, 3.553, -0.317], [4.615, 6.217, -0.317], [7.692, 0.888, -0.317], [6.153, 3.553, -0.317], [-1.538, 6.217, -0.317], [1.538, 0.888, -0.317], [0.0, 3.553, -0.317], [0.0, 0.0, 0.314], [7.692, 2.664, 0.314], [6.153, 5.329, 0.314], [-1.538, 7.993, 0.314], [1.538, 2.664, 0.314], [0.0, 5.329, 0.314], [1.538, 7.993, 0.314], [4.615, 2.664, 0.314], [3.077, 5.329, 0.314], [0.0, 0.0, 2.206], [7.692, 2.664, 2.206], [6.153, 5.329, 2.206], [-1.538, 7.993, 2.206], [1.538, 2.664, 2.206], [0.0, 5.329, 2.206], [1.538, 7.993, 2.206], [4.615, 2.664, 2.206], [3.077, 5.329, 2.206], [1.538, 6.217, 2.831], [4.615, 0.888, 2.831], [3.077, 3.553, 2.831], [4.615, 6.217, 2.831], [7.692, 0.888, 2.831], [6.153, 3.553, 2.831], [-1.538, 6.217, 2.831], [1.538, 0.888, 2.831], [0.0, 3.553, 2.831], [1.536, 6.218, 4.725], [4.616, 0.891, 4.728], [3.076, 3.552, 4.725], [4.614, 6.216, 4.723], [7.692, 0.889, 4.728], [6.154, 3.553, 4.724], [-1.54, 6.218, 4.723], [1.537, 0.891, 4.725], [0.002, 3.554, 4.723], [3.075, 7.103, 5.345], [6.156, 1.78, 5.351], [4.614, 4.439, 5.345], [-3.078, 7.108, 5.342], [-0.001, 1.782, 5.35], [-1.536, 4.44, 5.344], [-0.005, 7.108, 5.348], [3.075, 1.776, 5.351], [1.54, 4.442, 5.348], [-1.532, 4.441, 7.24], [-3.083, 7.109, 7.236], [4.614, 4.436, 7.24], [3.072, 7.099, 7.239], [-0.011, 7.11, 7.244], [1.542, 4.444, 7.246], [0.001, 1.787, 7.251], [6.16, 1.781, 7.252], [3.072, 1.776, 7.251], [-3.076, 5.328, 7.842], [0.005, 5.334, 7.866], [4.604, 8.0, 7.854], [1.534, 7.991, 7.862], [3.08, 5.323, 7.88], [4.612, 2.659, 7.873], [-1.552, 7.996, 7.881], [-1.534, 2.673, 7.887], [1.541, 2.673, 7.886], [-3.073, 5.328, 9.726], [9.203, 0.011, 9.744], [0.008, 5.339, 9.768], [1.526, 7.99, 9.748], [3.087, 5.314, 9.8], [4.614, 2.646, 9.776], [-1.577, 7.997, 9.809], [1.545, 2.682, 9.804], [-1.531, 2.684, 9.827], [-3.13, 7.09, 10.363], [-1.537, 4.477, 10.39], [3.061, 7.103, 10.4], [4.642, 4.429, 10.397], [-0.016, 7.116, 10.401], [1.535, 4.46, 10.441], [6.158, 1.76, 10.406], [0.009, 1.771, 10.421], [3.076, 1.781, 10.44], [-3.8, 6.765, 12.687], [-1.452, 5.089, 12.754], [2.789, 7.025, 12.785], [5.296, 4.02, 12.713], [-0.066, 7.39, 12.794], [0.509, 1.494, 12.757], [1.397, 4.579, 12.884], [6.184, 1.529, 12.806], [3.141, 1.881, 12.876], [-1.218, 2.949, 14.13], [3.401, 4.223, 14.502], [1.719, 0.006, 14.743], [1.529, 8.044, 14.935], [3.899, 6.743, 15.117], [1.263, 2.544, 15.126], [-0.772, 6.495, 15.155], [5.551, 2.931, 15.184], [8.298, 1.205, 16.174], [6.083, 5.35, 15.947], [3.767, 1.082, 15.973], [1.409, 5.193, 15.878], [3.323, 3.48, 17.116], [0.984, 7.529, 17.39], [-0.957, 3.926, 16.633], [-3.615, 7.547, 17.369], [6.002, 2.376, 17.638], [3.322, 6.158, 17.643], [0.963, 2.249, 17.943], [-1.404, 6.176, 18.067], [0.987, 4.837, 18.669], [3.195, 0.862, 18.656], [5.399, 4.815, 18.93], [7.946, 0.863, 18.794], [3.159, 3.392, 19.732], [0.509, 7.308, 19.973], [-1.417, 3.591, 19.365], [-3.77, 7.486, 19.982], [-1.714, 5.941, 20.796], [0.727, 2.529, 20.675], [3.128, 6.116, 20.284], [5.41, 1.982, 20.154], [0.863, 5.065, 21.426], [2.95, 0.92, 21.316], [5.332, 4.76, 21.743], [7.264, 0.464, 21.36]]}}, {"contact_face": "(111)", "contact_strains_percent": [5.5, 5.5], "area_angstrom2": 57.4, "formula": "C56Au20Si59Zn21", "electron_barrier_eV": 1.04, "hole_barrier_eV": 1.87, "interface_energy_J_per_m2": 1.6, "rough_electron_barrier_at_the_opposite_face_eV": 2.21, "k_mesh": [4, 4, 1], "largest_force_eV_per_angstrom": 0.103, "relaxation_settled": true, "thickest_mixed_layer_angstrom": 0.0, "contact_atoms": 41, "contact_atoms_over_3.6_angstrom_from_the_semiconductors": 24, "structure_from_the_learned_potential": {"lattice_angstrom": [[-1.538, 7.993, 0.0], [-6.153, -5.329, 0.0], [2.026, -3.333, 33.451]], "species": ["Au", "Au", "Zn", "Au", "Zn", "Zn", "Au", "Au", "Au", "Zn", "Zn", "Zn", "Si", "Si", "Si", "C", "C", "C", "C", "C", "C", "C", "Si", "Si", "Si", "Si", "Si", "Si", "Si", "C", "C", "C", "C", "C", "C", "C", "Si", "Si", "Si", "Si", "Si", "Si", "Si", "C", "C", "C", "C", "C", "C", "C", "Si", "Si", "Si", "Si", "Si", "Si", "Si", "C", "C", "C", "C", "C", "C", "C", "Si", "Si", "Si", "Si", "Si", "Si", "Si", "C", "C", "C", "C", "C", "C", "C", "Si", "Si", "Si", "Si", "Si", "Si", "Si", "C", "C", "C", "C", "C", "C", "C", "Si", "Si", "Si", "Si", "Si", "Si", "Si", "C", "C", "C", "C", "C", "C", "C", "Si", "Si", "Si", "Si", "Si", "Si", "Si", "C", "C", "C", "C", "C", "C", "C", "Si", "Si", "Si", "Si", "Si", "Si", "Si", "Au", "Au", "Au", "Au", "Au", "Zn", "Zn", "Zn", "Zn", "Zn", "Zn", "Au", "Au", "Au", "Zn", "Zn", "Zn", "Au", "Au", "Au", "Zn", "Zn", "Zn", "Au", "Au", "Au", "Zn", "Zn", "Zn"], "cartesian_positions_angstrom": [[-3.976, -1.522, -13.242], [-2.522, 2.734, -12.863], [-5.095, 2.254, -12.602], [-1.315, 6.635, -11.857], [-6.312, -1.804, -12.009], [-3.586, 5.123, -11.897], [-3.56, 0.419, -11.323], [-4.68, -3.825, -11.174], [-1.621, 4.342, -10.021], [-4.985, -1.035, -9.824], [-1.474, -0.902, -9.906], [-6.035, 1.803, -9.838], [-4.242, 4.071, -9.722], [-0.449, 1.958, -9.734], [-2.936, 2.008, -9.662], [-4.592, 4.424, -7.896], [-6.188, -3.528, -7.891], [-4.623, -0.899, -7.857], [-6.14, 1.782, -7.845], [-1.541, -0.883, -7.886], [-3.068, 1.774, -7.806], [-1.543, 4.45, -7.784], [-4.614, -2.659, -7.301], [-3.078, -0.032, -7.283], [-1.546, 7.984, -7.29], [-6.148, 0.003, -7.26], [-4.627, 2.65, -7.219], [-3.066, 5.354, -7.258], [-1.544, 2.692, -7.179], [-4.616, -2.678, -5.375], [-6.155, 0.001, -5.338], [-3.081, -0.002, -5.356], [-4.614, 2.668, -5.33], [-0.003, 0.004, -5.364], [-1.538, 2.664, -5.306], [-3.086, 5.333, -5.343], [-6.148, -3.56, -4.725], [-1.54, 4.451, -4.721], [-4.618, -0.893, -4.738], [-6.159, 1.775, -4.729], [-1.542, -0.884, -4.733], [-3.08, 1.768, -4.719], [-4.616, 4.444, -4.725], [-6.153, -3.553, -2.831], [-1.538, 4.441, -2.831], [-4.615, -0.888, -2.831], [-6.153, 1.776, -2.831], [-1.538, -0.888, -2.831], [-3.077, 1.776, -2.831], [-4.615, 4.441, -2.831], [-1.538, 0.888, -2.204], [-3.077, 3.553, -2.204], [-6.153, -1.776, -2.204], [-1.538, 6.217, -2.204], [-3.077, -1.776, -2.204], [-4.615, 0.888, -2.204], [-6.153, 3.553, -2.204], [-1.538, 0.888, -0.317], [-3.077, 3.553, -0.317], [-6.153, -1.776, -0.317], [-1.538, 6.217, -0.317], [-3.077, -1.776, -0.317], [-4.615, 0.888, -0.317], [-6.153, 3.553, -0.317], [-4.615, -2.664, 0.314], [-6.153, 0.0, 0.314], [-3.077, 0.0, 0.314], [-4.615, 2.664, 0.314], [0.0, 0.0, 0.314], [-1.538, 2.664, 0.314], [-3.077, 5.329, 0.314], [-4.615, -2.664, 2.206], [-6.153, 0.0, 2.206], [-3.077, 0.0, 2.206], [-4.615, 2.664, 2.206], [0.0, 0.0, 2.206], [-1.538, 2.664, 2.206], [-3.077, 5.329, 2.206], [-1.538, 0.888, 2.831], [-3.077, 3.553, 2.831], [-6.153, -1.776, 2.831], [-1.538, 6.217, 2.831], [-3.077, -1.776, 2.831], [-4.615, 0.888, 2.831], [-6.153, 3.553, 2.831], [-1.539, 0.887, 4.721], [-3.072, 3.552, 4.727], [-6.153, -1.771, 4.727], [-1.544, 6.217, 4.726], [-3.085, -1.774, 4.721], [-4.613, 0.891, 4.724], [-6.154, 3.553, 4.72], [-6.155, -3.55, 5.339], [-1.536, 4.442, 5.356], [-4.617, -0.88, 5.354], [-6.156, 1.774, 5.34], [-1.548, -0.89, 5.345], [-3.072, 1.774, 5.35], [-4.613, 4.442, 5.337], [-6.156, 1.775, 7.23], [-6.155, -3.551, 7.23], [-4.611, 4.444, 7.225], [-1.556, -0.891, 7.241], [-3.066, 1.772, 7.252], [-4.618, -0.876, 7.257], [-1.532, 4.439, 7.264], [-1.55, 7.988, 7.829], [-4.613, 2.667, 7.832], [-4.614, -2.663, 7.841], [-3.076, 5.328, 7.87], [-1.53, 2.661, 7.885], [-3.081, 0.001, 7.901], [-6.154, 0.012, 7.892], [-1.563, 7.98, 9.698], [-4.614, 2.678, 9.708], [-4.615, -2.663, 9.718], [-3.072, 5.329, 9.773], [-3.086, 0.001, 9.844], [-1.524, 2.659, 9.815], [-6.152, 0.033, 9.826], [-6.106, -3.595, 10.371], [-6.162, 1.857, 10.382], [-4.624, 4.441, 10.376], [-1.524, -0.893, 10.438], [-3.105, 1.803, 10.418], [-1.538, 4.451, 10.444], [-4.631, -0.92, 10.444], [-6.496, 3.386, 12.5], [-1.245, -0.893, 12.878], [-1.574, 4.457, 12.89], [-3.632, 2.406, 12.753], [-4.899, -1.408, 12.821], [-4.312, 5.013, 12.85], [-1.17, 1.795, 12.974], [-5.927, 1.003, 13.251], [-3.315, 0.246, 14.014], [-5.467, -3.307, 14.739], [-2.366, 5.406, 15.245], [-5.904, -0.731, 15.406], [-1.1, 0.103, 15.579], [-4.49, 3.652, 15.1], [-3.362, -1.701, 15.715], [-6.282, 1.848, 16.084], [-1.356, 2.591, 16.582], [-1.411, 5.076, 17.722], [-3.725, 1.218, 16.498], [-4.765, -3.562, 17.227], [-4.973, -0.905, 17.982], [-0.167, -0.14, 18.105], [-3.705, 3.69, 17.65], [-2.414, -1.564, 18.203], [-5.582, 1.271, 19.33], [-0.62, 2.397, 19.184], [-1.111, 4.814, 20.38], [-2.875, 0.918, 18.992], [-4.002, -3.223, 19.679]]}, "structure_relaxed_in_r2scan": {"lattice_angstrom": [[-1.538, 7.993, 0.0], [-6.153, -5.329, 0.0], [1.766, -3.358, 33.458]], "species": ["Au", "Au", "Zn", "Au", "Zn", "Zn", "Au", "Au", "Au", "Zn", "Zn", "Zn", "Si", "Si", "Si", "C", "C", "C", "C", "C", "C", "C", "Si", "Si", "Si", "Si", "Si", "Si", "Si", "C", "C", "C", "C", "C", "C", "C", "Si", "Si", "Si", "Si", "Si", "Si", "Si", "C", "C", "C", "C", "C", "C", "C", "Si", "Si", "Si", "Si", "Si", "Si", "Si", "C", "C", "C", "C", "C", "C", "C", "Si", "Si", "Si", "Si", "Si", "Si", "Si", "C", "C", "C", "C", "C", "C", "C", "Si", "Si", "Si", "Si", "Si", "Si", "Si", "C", "C", "C", "C", "C", "C", "C", "Si", "Si", "Si", "Si", "Si", "Si", "Si", "C", "C", "C", "C", "C", "C", "C", "Si", "Si", "Si", "Si", "Si", "Si", "Si", "C", "C", "C", "C", "C", "C", "C", "Si", "Si", "Si", "Si", "Si", "Si", "Si", "Au", "Au", "Au", "Au", "Au", "Zn", "Zn", "Zn", "Zn", "Zn", "Zn", "Au", "Au", "Au", "Zn", "Zn", "Zn", "Au", "Au", "Au", "Zn", "Zn", "Zn", "Au", "Au", "Au", "Zn", "Zn", "Zn"], "cartesian_positions_angstrom": [[-3.951, -1.556, -13.215], [-2.501, 2.789, -12.863], [-5.269, 2.607, -12.826], [-1.313, 6.709, -11.854], [-6.33, -1.804, -11.997], [-3.538, 5.149, -11.905], [-3.944, 0.63, -11.435], [-4.616, -3.638, -11.111], [-1.685, 4.267, -10.007], [-5.04, -1.017, -9.81], [-1.234, -0.954, -9.816], [-5.911, 1.842, -9.854], [-4.248, 4.072, -9.666], [-0.452, 1.868, -9.697], [-2.965, 1.972, -9.689], [-4.592, 4.421, -7.863], [-6.191, -3.546, -7.871], [-4.623, -0.904, -7.858], [-6.14, 1.777, -7.851], [-1.541, -0.896, -7.856], [-3.07, 1.762, -7.826], [-1.542, 4.433, -7.794], [-4.616, -2.665, -7.288], [-3.08, -0.033, -7.28], [-1.538, 7.974, -7.266], [-6.147, 0.001, -7.265], [-4.624, 2.637, -7.209], [-3.066, 5.341, -7.237], [-1.549, 2.671, -7.178], [-4.614, -2.68, -5.368], [-6.154, -0.003, -5.343], [-3.079, -0.007, -5.357], [-4.611, 2.661, -5.325], [0.001, -0.001, -5.352], [-1.54, 2.659, -5.308], [-3.079, 5.327, -5.335], [-6.146, -3.561, -4.723], [-1.537, 4.445, -4.718], [-4.615, -0.895, -4.736], [-6.157, 1.771, -4.724], [-1.542, -0.887, -4.729], [-3.079, 1.762, -4.716], [-4.616, 4.44, -4.723], [-6.153, -3.553, -2.831], [-1.538, 4.441, -2.831], [-4.615, -0.888, -2.831], [-6.153, 1.776, -2.831], [-1.538, -0.888, -2.831], [-3.077, 1.776, -2.831], [-4.615, 4.441, -2.831], [-1.538, 0.888, -2.204], [-3.077, 3.553, -2.204], [-6.153, -1.776, -2.204], [-1.538, 6.217, -2.204], [-3.077, -1.776, -2.204], [-4.615, 0.888, -2.204], [-6.153, 3.553, -2.204], [-1.538, 0.888, -0.317], [-3.077, 3.553, -0.317], [-6.153, -1.776, -0.317], [-1.538, 6.217, -0.317], [-3.077, -1.776, -0.317], [-4.615, 0.888, -0.317], [-6.153, 3.553, -0.317], [-4.615, -2.664, 0.314], [-6.153, 0.0, 0.314], [-3.077, 0.0, 0.314], [-4.615, 2.664, 0.314], [0.0, 0.0, 0.314], [-1.538, 2.664, 0.314], [-3.077, 5.329, 0.314], [-4.615, -2.664, 2.206], [-6.153, 0.0, 2.206], [-3.077, 0.0, 2.206], [-4.615, 2.664, 2.206], [0.0, 0.0, 2.206], [-1.538, 2.664, 2.206], [-3.077, 5.329, 2.206], [-1.538, 0.888, 2.831], [-3.077, 3.553, 2.831], [-6.153, -1.776, 2.831], [-1.538, 6.217, 2.831], [-3.077, -1.776, 2.831], [-4.615, 0.888, 2.831], [-6.153, 3.553, 2.831], [-1.539, 0.881, 4.722], [-3.074, 3.546, 4.729], [-6.153, -1.779, 4.726], [-1.543, 6.209, 4.727], [-3.084, -1.781, 4.72], [-4.614, 0.884, 4.724], [-6.154, 3.546, 4.722], [-6.156, -3.557, 5.34], [-1.536, 4.433, 5.357], [-4.617, -0.888, 5.352], [-6.155, 1.766, 5.339], [-1.55, -0.898, 5.343], [-3.073, 1.766, 5.35], [-4.615, 4.436, 5.34], [-6.156, 1.763, 7.225], [-6.158, -3.564, 7.23], [-4.613, 4.434, 7.227], [-1.558, -0.905, 7.234], [-3.07, 1.761, 7.252], [-4.62, -0.889, 7.255], [-1.532, 4.427, 7.264], [-1.552, 7.971, 7.824], [-4.617, 2.655, 7.837], [-4.617, -2.674, 7.846], [-3.076, 5.315, 7.872], [-1.532, 2.646, 7.89], [-3.083, -0.013, 7.901], [-6.154, 0.002, 7.896], [-1.565, 7.957, 9.692], [-4.613, 2.66, 9.717], [-4.615, -2.679, 9.725], [-3.065, 5.31, 9.772], [-3.086, -0.019, 9.848], [-1.522, 2.634, 9.829], [-6.151, 0.015, 9.833], [-6.105, -3.622, 10.364], [-6.165, 1.837, 10.378], [-4.62, 4.427, 10.374], [-1.524, -0.913, 10.42], [-3.106, 1.778, 10.418], [-1.535, 4.426, 10.451], [-4.627, -0.937, 10.452], [-6.472, 3.447, 12.464], [-1.172, -0.887, 12.826], [-1.586, 4.47, 12.898], [-3.605, 2.436, 12.733], [-4.95, -1.397, 12.801], [-4.318, 5.074, 12.779], [-1.114, 1.817, 13.024], [-5.89, 1.04, 13.179], [-3.289, 0.206, 13.936], [-5.384, -3.176, 14.809], [-2.295, 5.553, 15.239], [-5.826, -0.578, 15.388], [-1.016, 0.224, 15.444], [-4.394, 3.885, 15.071], [-3.278, -1.535, 15.877], [-6.209, 2.019, 15.975], [-1.271, 2.669, 16.548], [-1.336, 5.129, 17.707], [-3.657, 1.414, 16.274], [-4.633, -3.568, 17.344], [-4.946, -0.892, 17.971], [-0.068, -0.145, 18.113], [-3.6, 3.737, 17.682], [-2.325, -1.494, 18.32], [-5.71, 0.901, 19.704], [-0.667, 2.298, 19.177], [-1.616, 4.712, 20.362], [-3.016, 1.052, 18.774], [-4.048, -3.129, 19.81]]}}], "notes_on_the_results": {"notes": ["the search could add or remove atoms at the chemical potentials given, as if from a reservoir, and the interface energy includes what that gained; had the two crystals been their only source, with pure elements left over, the same cells would give 1.80 J/m², or less if those elements reacted in turn", "in cell 3 the thin contact has sheared, changed its structure or lost its order, as most atoms in its middle have left its crystal's sites, and the interface energy includes what that gained"]}, "run_times": ["structure search with the learned potential PET-MAD, 3 runs (156 to 210 atoms): 853 to 1,117 s each on 16 vCPUs (AMD EPYC).", "r²SCAN relaxation in our DFT code, 3 runs (156 to 210 atoms): 174 to 471 s each on 16 vCPUs (AMD EPYC, Intel Xeon).", "r²SCAN single point in our DFT code (180 atoms): 1,410 s on 16 vCPUs (AMD EPYC).", "r²SCAN single point in our DFT code, 2 runs (156 to 210 atoms): 249 to 353 s each on 16 vCPUs (AMD EPYC, Intel Xeon)."]}